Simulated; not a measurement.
{"formula": "Cu2AgAu", "space_group": "Fm-3m", "property": "Bader charges", "method": {"name": "r²SCAN, with Bader's analysis of the density", "program": "our DFT code", "known_error": "In our tests on over 100 crystals, our DFT code's and VASP's mean charges of an element differed by 0.01 e in the median, and by about 0.3 e at most, in perchlorates, where our DFT code's match a calculation with all the electrons."}, "notes": ["A Bader charge is not an oxidation state: in a salt it's usually smaller, and in an alloy it also counts how the atoms share the space.", "Our own script averages the atoms' charges, and gives any maximum of the density on a bond between two like atoms of a non-metal or metalloid to those atoms.", "Electrons between the atoms, as in an electride, count as an atom's unless the density has a maximum there.", "The values leave out spin–orbit coupling."], "values": {"mean_charges_e": {"Cu": 0.27, "Ag": 0.0, "Au": -0.54}, "mean_basin_volumes_Å3": {"Cu": 11.5, "Ag": 15.7, "Au": 19.1}}, "structure": {"cell": {"a": 6.134}, "sites": [["Cu", "8c", 0.25, 0.25, 0.25], ["Ag", "4a", 0, 0, 0], ["Au", "4b", 0.5, 0.5, 0.5]], "relaxed_in": "r²SCAN", "starting_structure": "a calculated one from the Alexandria database"}, "ground_state": {"method": "r²SCAN", "program": "our DFT code", "energy_above_hull_meV_per_atom": 63, "magnetic_order": "none"}, "run_times": {"this_property": ["Our DFT code, r²SCAN single point with Bader charges (4 atoms, 15×15×15 k-mesh): 9 s on 4 vCPUs (Intel Xeon)."]}}